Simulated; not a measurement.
{"formula": "Li3SrNbN3", "space_group": "R-3", "property": "effective masses", "method": {"name": "r²SCAN without spin–orbit coupling or phonons, as the bare bands' conductivity masses, averaged over each edge's carriers at 300 K", "program": "The DFT code and BoltzTraP2 26.3.1", "known_error": "We have no test on bands as narrow as its holes', whose masses depend strongly on the functional, and whose real carriers often hop as small polarons, while in our tests the electrons' masses of 12 semiconductors were 8% off HSE06's."}, "notes": ["A carrier's mass is the harmonic mean over directions.", "The distance to the next band is the least at one k-point, among the states within 0.1 eV of the edge.", "Coordinates of k are in the reciprocal axes of the conventional cell.", "The remaining notes are on the crystal's structure and ground state.", "The gap in r²SCAN is typically 20 to 30% too narrow, by our tests."], "caution": "Some of these results are doubtful; see the notes after them.", "structure": {"cell": {"a": 6.121, "c": 19.778}, "sites": [["Li", "18f", 0.0381, 0.4142, 0.3666], ["Sr", "6c", 0, 0, 0.1568], ["Nb", "6c", 0, 0, 0.4282], ["N", "18f", 0.0019, 0.6955, 0.407]], "relaxed_in": "r²SCAN", "starting_structure": "a calculated one from the Open Quantum Materials Database"}, "values": {"electron_mass_mₑ": 2.7, "electron_masses_by_direction_mₑ": {"in the ab plane": 2.5, "along c": 3.3}, "electron_density_of_states_mass_mₑ": 9.1, "effective_density_of_conduction_states_at_300_K_per_cm3": 6.9e+20, "conduction_bottom_at": "Γ", "distance_to_the_next_conduction_band_eV": 0.0, "hole_mass_mₑ": 7.7, "hole_masses_by_direction_mₑ": {"in the ab plane": 6.5, "along c": 12}, "hole_density_of_states_mass_mₑ": 14, "effective_density_of_valence_states_at_300_K_per_cm3": 1.3e+21, "valence_top_at": "zone-boundary point k = (0.5, 0, 0.5)", "distance_to_the_next_valence_band_eV": 0.13}, "ground_state": {"method": "r²SCAN", "program": "dft", "energy_above_hull_meV_per_atom": 58, "magnetic_order": "none"}, "notes_on_the_results": {"notes": ["Two bands meet at the conduction bottom, to within 5 meV.", "HSE06 puts the conduction bottom at zone-boundary point k = (0.5, 0, 0.5), so the electrons' masses may differ from these."]}, "run_times": {"this_property": ["r²SCAN single point with band energies (16 atoms, 50 k-points, bands at 43 k-points): 14 s on 4 vCPUs (Intel Xeon).", "r²SCAN single point with band energies, 4 runs (16 atoms, 50 k-points): from 6 s (bands at 261 k-points) to 15 s (bands at 287 k-points) on 16 vCPUs (Intel Xeon), summing to 47 s.", "BoltzTraP2, band interpolation and Boltzmann transport (16 atoms, 6 bands, 555 irreducible k-points): 7 s on 4 vCPUs (Intel Xeon).", "Together these used 14 vCPU-minutes."]}}